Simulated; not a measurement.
{"formula": "Na2GdCl5", "space_group": "Pnma", "property": "relaxed structure and formation energy", "method": {"name": "r²SCAN", "program": "dft", "known_error": "On oxides and halides in our tests, it missed measured formation enthalpies by 0.07 eV per atom and volumes by 1% on average. Its competing phases and elements may have used any of our builds. Put on one zero, their energies agreed within 0.13 meV per atom in nine of ten, but about one magnetic run in fifty ended in another state."}, "notes": ["A learned potential took the relaxation's first steps, and DFT finished it. No distortion of lower symmetry was looked for, except any that an order of spins or orbitals brings, so the crystal may be unstable against one.", "The hull is built from a list of measured and predicted phases of these elements, in the same method. Most of those were relaxed by a learned potential and then loosely by DFT, which in a few left the potential's cell as it was.", "A label such as Cl1 counts that element's sites, in the structure's order.", "The formation energy is relative to bcc Na, ferromagnetic hcp Gd and Cl₂ molecules.", "Our list of phases has no other structure of this formula, so none was compared.", "The relaxed crystal is itself among the listed phases, one from the Materials Project.", "The gap of a halide in r²SCAN is typically 25 to 35% too narrow, by our tests.", "r²SCAN can choose the wrong magnetic order, or give one to a crystal that really has none."], "caution": "Some of these results are doubtful; see the notes after them.", "structure": {"cell": {"a": 12.009, "b": 8.249, "c": 7.665}, "sites": [["Na", "8d", 0.1757, 0.003, 0.0235], ["Gd", "4c", 0.4936, 0.25, 0.0847], ["Cl", "4c", 0.2124, 0.25, 0.3181], ["Cl", "4c", 0.3196, 0.25, 0.8586], ["Cl", "4c", 0.4932, 0.25, 0.4439], ["Cl", "8d", 0.0893, 0.0454, 0.6631]], "relaxed_in": "r²SCAN", "before_relaxation": {"source": "a calculated one from the Materials Project", "space_group": "Pnma", "cell": {"a": 11.983, "b": 8.25, "c": 7.646}, "sites": [["Na", "8d", 0.1765, 0.0003, 0.0259], ["Gd", "4c", 0.4945, 0.25, 0.0835], ["Cl", "4c", 0.214, 0.25, 0.3214], ["Cl", "4c", 0.3202, 0.25, 0.8562], ["Cl", "4c", 0.4963, 0.25, 0.4428], ["Cl", "8d", 0.0899, 0.0444, 0.6638]]}}, "values": {"formation_energy_eV_per_atom": -2.346, "energy_above_hull_meV_per_atom": 8, "cohesive_energy_eV_per_atom": 3.93, "band_gap_eV": 3.83, "gap_is_direct": false, "least_direct_gap_eV": 3.86, "density_g_per_cm3": 3.33, "volume_Å3_per_atom": 23.73, "magnetic_order": "ferromagnetic", "kind_of_order_is_decided_in_this_method": false, "net_moment_μB_per_formula_unit": 7.0, "dimensions_of_bonding": 3, "is_polar": false, "nearest_neighbours_Å": {"Gd–Cl": 2.7, "Na–Cl": 2.94}, "neighbours": {"Na": "8 Cl at 2.94 to 3.31 Å", "Gd": "7 Cl at 2.70 to 2.79 Å", "Cl1": "1 Gd at 2.73 Å and 4 Na (2 at 2.94 and 2 at 3.07 Å)", "Cl2": "1 Gd at 2.71 Å and 4 Na (2 at 2.96 and 2 at 3.31 Å)", "Cl3": "1 Gd at 2.75 Å and 4 Na (2 at 2.97 and 2 at 3.00 Å)", "Cl4": "2 Gd at 2.70 and 2.79 Å and 2 Na at 2.97 and 3.04 Å"}, "lowest_mixture_of_other_formulas": [{"formula": "Na3GdCl6", "space_group": "R3", "share_of_atoms": 0.625, "formation_energy_eV_per_atom": -2.303, "structure_is_by_analogy": true}, {"formula": "NaGdCl4", "space_group": "P-1", "share_of_atoms": 0.375, "formation_energy_eV_per_atom": -2.438, "structure_is_from": "the Materials Project"}], "energy_above_that_mixture_meV_per_atom": 8}, "notes_on_the_results": {"notes": ["The lowest orders that were compared lie within 1 meV per magnetic atom of each other, so in this method the crystal would order only below about 10 K, if at all, unless other pairs of spins couple more strongly.", "Through its 8 Cl, Na shares faces with 4 Na, edges with 1 Na and 4 Gd, and corners with 6 Na and 2 Gd. Through its 7 Cl, Gd shares edges with 8 Na and 2 Gd, and corners with 4 Na.", "The magnetic order is undecided, since the lowest states are too close to rank with confidence.", "The band gap runs from the top of the valence bands at the zone-boundary point k = (0, 0.5, 0.5) in the majority spin to the bottom of the conduction bands at Γ in the other. The least direct gap within one spin lies at a point near k = (0, 0, 0.44). Here k is in the reciprocal axes of the conventional cell."]}, "run_times": {"relaxation_and_ground_state": ["The learned potential PET-OMat, first guess at the structure, which DFT may not use (32 atoms): 8 s on 4 vCPUs (Intel Xeon).", "r²SCAN single point, 12 runs (spin-polarised): from 26 s (32 atoms, 8 k-points, light settings) to 2.2 min (64 atoms, 4 k-points, light settings) on 4 vCPUs, summing to 14 min.", "r²SCAN single point, 2 runs (spin-polarised): 15 s (64 atoms, 9 k-points, light settings) and 30 s (32 atoms, 75 k-points) on 16 vCPUs (AMD EPYC).", "r²SCAN relaxation (32 atoms, 18 k-points, spin-polarised, 5 steps): 33 s on 16 vCPUs (AMD EPYC).", "r²SCAN single point with band energies, 2 runs (32 atoms, 75 k-points, spin-polarised): 42 s (bands at 31 k-points) and 56 s (bands at 47 k-points) on 16 vCPUs (AMD EPYC).", "r²SCAN single point with band energies (32 atoms, 75 k-points, bands at 12 k-points, spin-polarised): 3.2 min on 4 vCPUs (Intel Xeon Platinum 8488C).", "Together these used 1.9 vCPU-hours."]}}